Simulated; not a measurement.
{"formula": "La6Ni3Ag", "space_group": "P2_1/m", "property": "orbital make-up of the electronic states", "method": {"name": "r²SCAN, with Löwdin's projections of the states", "program": "our DFT code", "known_error": "In our tests on 61 crystals, our DFT code and VASP agreed within 0.05 eV on a centre and 1 point on a share nine times in ten, but another choice of orbitals often changes a share by 10 to 60% of itself, and typically moves a centre by 0.1 eV, or by 0.3 for an early metal's d and 0.7 for a metal's p."}, "notes": ["Our DFT code projects the states on free atoms' orbitals, made orthogonal by Löwdin's method, and our own script averages over energy, so counts and shares are approximate.", "A shell's centre is the mean energy of the middle 80% of its filled states, over all its element's atoms, and its marks are the means around their 10% and 90% points. Its count includes its share of the bonds, so a formally empty shell has one too.", "Energies are from the Fermi level, and states are counted down to −12 eV, or −17 for La 5d. A shell may have gaps between its marks, so its centre is a mean and needn't be a level. Weight in a distant band can pull a mark far out, and the centre too.", "Densities of states are of both spins, and are converged to about 5%, except beside narrow peaks and in dips. Those at the Fermi level are averaged over about 0.1 eV, so beside a steep edge they take in its tail.", "The rest of the states lies in shells that aren't named, such as most elements' outer s, or in no orbital, as between the atoms. Most metals' empty p shells aren't projected on, so their neighbours' counts and shares take in part of that weight.", "The d shell of La is wide enough to take in part of the neighbours' states, so its weight in the filled states and at the Fermi level can be too high.", "The f shell of La is empty in the free atom, so its count is mixed in from other states, and its weight in the filled states and at the Fermi level depends much on the projection."], "caution": "The crystal's structure or ground state is in some doubt; see the notes after the results.", "values": {"filled_shells": {"La 5d": {"electrons_per_atom": 2.3, "centre_eV": -1.54, "lower_mark_eV": -3.3, "upper_mark_eV": -0.2}, "La 4f": {"electrons_per_atom": 0.2, "centre_eV": -1.47, "lower_mark_eV": -3.0, "upper_mark_eV": -0.2}, "Ni 3d": {"electrons_per_atom": 8.8, "centre_eV": -2.12, "lower_mark_eV": -2.7, "upper_mark_eV": -1.4}, "Ag 4d": {"electrons_per_atom": 9.7, "centre_eV": -5.29, "lower_mark_eV": -5.4, "upper_mark_eV": -5.1}}, "states_at_the_fermi_level_per_eV_per_atom": 0.9, "mean_states_per_eV_per_atom_in_ranges_from_the_fermi_level": {"−1.5 to 0 eV": 0.85, "−0.3 to 0 eV": 0.93, "0 to 0.3 eV": 0.99, "0 to 1.5 eV": 1.33}, "shares_at_the_fermi_level_percent": {"La 5d": 67, "Ni 3d": 10, "La 4f": 6, "Ag 4d": 1, "the rest": 17}, "states_at_the_fermi_level_per_eV_per_atom_of_its_element": {"La 5d": 1.01, "La 4f": 0.095, "Ni 3d": 0.29, "Ag 4d": 0.047}}, "structure": {"cell": {"a": 10.999, "b": 3.904, "c": 14.226, "beta": 109.84}, "sites": [["La", "2e", 0.0075, 0.25, 0.1175], ["La", "2e", 0.2435, 0.25, 0.8016], ["La", "2e", 0.3268, 0.25, 0.3273], ["La", "2e", 0.3331, 0.25, 0.5864], ["La", "2e", 0.6556, 0.25, 0.932], ["La", "2e", 0.944, 0.25, 0.5953], ["Ni", "2e", 0.1669, 0.25, 0.9839], ["Ni", "2e", 0.5726, 0.25, 0.523], ["Ni", "2e", 0.8527, 0.25, 0.3603], ["Ag", "2e", 0.5464, 0.25, 0.2218]], "relaxed_in": "r²SCAN", "starting_structure": "a calculated one from the Alexandria database"}, "ground_state": {"method": "r²SCAN", "program": "our DFT code", "energy_above_hull_meV_per_atom": 61, "magnetic_order": "ferromagnetic", "kind_of_order_is_decided_in_this_method": false}, "notes_on_the_results": {"notes": ["Within 1.5 eV of the Fermi level the density of states, per eV and atom and averaged over about 0.1 eV, is highest (1.82) at +1.35 eV. Within 1.5 eV of the Fermi level it is lowest (0.59) at −0.90 eV.", "The remaining notes are on the crystal's structure and ground state.", "The magnetic order is undecided, since a rougher run with opposed spins, which are slight within the atomic spheres, ended near or below parallel spins and wasn't followed up. DFT often gives a metal weak moments that the real one lacks, so this one's may not be real."]}, "run_times": {"this_property": ["Our DFT code, r²SCAN single point with density of states (20 atoms, 108 k-points, 595-point k-mesh for the density of states, spin-polarised): 7.3 min on 16 vCPUs (Intel Xeon)."]}}